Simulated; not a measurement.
{"formula": "BaSr3Sn2", "space_group": "Pmc2_1", "property": "second-order optical susceptibility", "method": {"name": "r²SCAN perturbation theory to third order, for the electrons at low frequency with the ions held", "program": "The DFT code, with our own scripts for the figures over directions", "known_error": "The error of these figures isn't known, since our tests against measurement counted no such run."}, "notes": ["The response has local fields but no excitons, and keeps r²SCAN's own gap, which is about 0.5 eV on its k-mesh, though a mesh can miss the band edges.", "The values leave out spin–orbit coupling."], "caution": "Some of these results are doubtful; see the notes after them.", "structure": {"cell": {"a": 5.43, "b": 10.134, "c": 8.721}, "sites": [["Ba", "2a", 0, 0.07, 0], ["Sr", "2a", 0, 0.3279, 0.3704], ["Sr", "2b", 0.5, 0.178, 0.6709], ["Sr", "2b", 0.5, 0.4281, 0.0436], ["Sn", "2a", 0, 0.358, 0.7614], ["Sn", "2b", 0.5, 0.147, 0.2781]], "relaxed_in": "r²SCAN", "starting_structure": "a calculated one from the Alexandria database"}, "values": {"powder_d_pm_per_V": null, "largest_d_with_pump_and_harmonic_polarised_alike_pm_per_V": null}, "ground_state": {"method": "r²SCAN", "program": "dft", "energy_above_hull_meV_per_atom": 4, "magnetic_order": "none"}, "notes_on_the_results": {"notes": ["This run failed a check, so its figures are only in these notes, as calculated, and aren't given as values. In r²SCAN the least direct gap is only 0.45 eV, under our limit of 0.7 eV, below which a response of third order depends strongly on the gap, and may not be converged.", "d = χ⁽²⁾/2 in pm/V, with x, y and z along a, b and c: d₃₃ = −227, d₃₂ = −64.8, d₃₁ = +11.4, and symmetry gives the rest.", "Kurtz and Perry's root mean square over orientations, as for a powder, is 112 pm/V. With the pump and its harmonic polarised alike, d reaches 227 pm/V, along c.", "The electrons' refractive index at low frequency is 3.789 for light polarised along a, 3.646 along b and 3.754 along c. Miller's ratio, the powder's d over the cube of the mean susceptibility of 12.9, is 0.052 pm/V. The run bounds its own numerical error at 0.24 pm/V in an entry of d.", "The remaining notes are on the crystal's structure and ground state.", "In r²SCAN, a gap as narrow as this crystal's is often half the real one, or less."]}, "run_times": {"this_property": ["r²SCAN DFPT Raman tensors and χ⁽²⁾ with their ground state (12 atoms, 45 k-points, 260-point k-mesh for the density and further k-points of its own for the field's response): 21 min on 16 vCPUs (Intel Xeon)."]}}